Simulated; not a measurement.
{"formula": "ZnTi2O2(PO4)2", "space_group": "Fdd2", "property": "spin–orbit splittings at the band edges", "method": {"name": "r²SCAN with spin–orbit coupling", "program": "dft", "known_error": "In our tests on 11 semiconductors with no atom heavier than tellurium, r²SCAN's split-off energies were typically 5% under the measured ones (in Carrier and Wei, arXiv:cond-mat/0403409), while its gaps are usually too narrow, and its spin splittings have had only one test against measurement (Sakano et al., arXiv:1205.3005)."}, "notes": ["The bands, and so the gap, were made self-consistent with spin–orbit coupling, with no atom moved.", "Coordinates of k are in the reciprocal axes of the conventional cell.", "The remaining notes are on the crystal's structure and ground state.", "In a wide-gap oxide of Ti, V, Nb, Ta, Mo or W, the gap in r²SCAN is typically 0 to 15% below the measured edge of absorption, by our tests."], "structure": {"cell": {"a": 11.137, "b": 17.217, "c": 7.413}, "sites": [["Zn", "8a", 0, 0, 0], ["Ti", "16b", 0.1215, 0.1589, 0.6018], ["P", "16b", 0.0135, 0.1861, 0.0148], ["O", "16b", 0.0108, 0.1036, 0.486], ["O", "16b", 0.0166, 0.3895, 0.6187], ["O", "16b", 0.0293, 0.1642, 0.8162], ["O", "16b", 0.1007, 0.2599, 0.5187], ["O", "16b", 0.1167, 0.2321, 0.089]], "relaxed_in": "r²SCAN", "starting_structure": "a calculated one from the Alexandria database"}, "values": {"r²SCAN_gap_without_the_coupling_eV": 3.47, "r²SCAN_gap_with_the_coupling_eV": 3.47, "valence_top_at": "near k = (0.49, 0.03, 0.51)", "conduction_bottom_at": "near k = (0.49, 0.03, 0.51)", "valence_spin_splitting_meV": 0, "valence_spin_splitting_coefficient_α_eV_Å": "under 0.05", "conduction_spin_splitting_meV": 0, "conduction_spin_splitting_coefficient_α_eV_Å": "under 0.05"}, "ground_state": {"method": "r²SCAN", "program": "dft", "energy_above_hull_meV_per_atom": 82, "magnetic_order": "none"}, "notes_on_the_results": {"notes": ["Without the coupling, neither edge is a threefold level that lies clear of the other bands, so no split-off energy is given.", "Spins at the valence edge: the band's two branches lie within 1 meV of each other. Near the zone-boundary point k = (0.5, 0.5, 0.5) they have no splitting that is linear in k, or one with a coefficient under 0.05 eV Å. The fit gives about 0.005, which is too small to be resolved here.", "Spins at the conduction edge: the band's two branches lie within 1 meV of each other. Near the zone-boundary point k = (0.5, 0.5, 0.5) they have no splitting that is linear in k, or one with a coefficient under 0.05 eV Å. The fit gives about 0.010, which is too small to be resolved here."]}, "run_times": {"this_property": ["r²SCAN+SOC single point with band energies (30 atoms, 32 k-points, with a search for the band edges over many further k-points): 1.7 min on 16 vCPUs (Intel Xeon)."]}}